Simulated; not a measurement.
{"formula": "Ca2CoZrO6", "space_group": "P2_1/c", "property": "band gap", "method": {"name": "HSE06, without phonons or spin–orbit coupling", "program": "dft", "known_error": "In our tests on 44 magnetic insulators of 3d metals, HSE06 missed the measured gap, mostly an edge of absorption, by 0.7 eV on average, and was usually too wide."}, "notes": ["Excitations within a partly filled d shell can absorb light far below this gap.", "The remaining notes are on the crystal's structure and ground state.", "r²SCAN+U can choose the wrong magnetic order, or give one to a crystal that really has none."], "values": {"band_gap_eV": 2.75, "gap_type": "direct", "valence_top_at": "Γ", "conduction_bottom_at": "Γ", "least_direct_gap_eV": 2.75, "sizes_of_the_largest_moments_within_atomic_spheres_μB": {"Co": 1.0}}, "structure": {"cell": {"a": 5.41, "b": 5.489, "c": 9.36, "beta": 124.81}, "sites": [["Ca", "4e", 0.2377, 0.0439, 0.7483], ["Co", "2a", 0, 0, 0], ["Zr", "2d", 0.5, 0, 0.5], ["O", "4e", 0.1525, 0.2208, 0.4578], ["O", "4e", 0.2355, 0.6984, 0.4574], ["O", "4e", 0.3186, 0.0214, 0.2374]], "relaxed_in": "r²SCAN+U (U = 2.3 eV on Co)", "starting_structure": "a guess, made by putting other elements into a known structure and scaling its cell"}, "ground_state": {"method": "r²SCAN+U", "program": "dft", "energy_above_hull_meV_per_atom": 65, "band_gap_eV": 1.51, "magnetic_order": "antiferromagnetic"}, "run_times": {"this_property": ["HSE06 single point with band energies (20 atoms, 32 k-points, bands at 4 k-points, spin-polarised): 2.3 min on 16 vCPUs (AMD EPYC)."]}}